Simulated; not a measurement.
{"formula": "CrFeCoGe", "space_group": "Imm2", "property": "plasma frequency and Fermi velocity", "method": {"name": "r²SCAN", "program": "The DFT code and BoltzTraP2 26.3.1", "known_error": "In our tests on 28 metals, its plasma frequencies missed the measured ones by 13% in the median and were mostly too high, most of all in the magnets Fe and FeSn, at 1.7 and 2.6 times the measured."}, "notes": ["BoltzTraP2 interpolated the bands from 375 irreducible k-points. The sums over the Fermi surface are at 300 K, without spin–orbit coupling. The plasma frequency is Drude's, unscreened. All electrons are taken to have one mean free path λ, which isn't calculated. Correlations that make electrons heavier are left out.", "These are the figures of the magnetic order that is given, and can change much with that order.", "The remaining notes are on the crystal's structure and ground state.", "r²SCAN puts the magnetic metals Cr, Fe and Co too low in energy beside many of their compounds, so one that has been made can seem unstable, most of all where that element is among its competing phases.", "r²SCAN can give a metal moments that are too large, or that the real one lacks, and can choose the wrong order."], "caution": "The crystal's structure or ground state is in some doubt; see the notes after the results.", "structure": {"cell": {"a": 3.927, "b": 3.932, "c": 6.11}, "sites": [["Cr", "2a", 0, 0, 0], ["Fe", "2b", 0, 0.5, 0.2629], ["Co", "2b", 0, 0.5, 0.7515], ["Ge", "2a", 0, 0, 0.5062]], "relaxed_in": "r²SCAN", "starting_structure": "a calculated one from the Materials Cloud three-dimensional crystals database, as copied in the data set Massive Atomic Diversity"}, "values": {"plasma_frequency_eV": 2.55, "rms_fermi_velocity_1e5_m_per_s": 2.75, "resistivity_times_mean_free_path_1e-16_ohm_m2": 22.2, "lowest_plasma_frequency_eV": 2.01, "highest_plasma_frequency_eV": 2.81, "resistivity_times_mean_free_path_along_best_axis_1e-16_ohm_m2": 18.6, "resistivity_times_mean_free_path_along_worst_axis_1e-16_ohm_m2": 31.0}, "ground_state": {"method": "r²SCAN", "program": "dft", "energy_above_hull_meV_per_atom": 166, "magnetic_order": "antiferromagnetic"}, "notes_on_the_results": {"notes": ["The plasma frequency is 2.81 eV along c, 2.76 along b and 2.01 along a, with a root mean square of 2.55.", "The resistivity times λ is 18.6 × 10⁻¹⁶ Ω m² along b, 20.4 along c and 31.0 along a, with a harmonic mean of 22.2.", "The remaining notes are on the crystal's structure and ground state.", "The crystal's relaxation began in space group F-43m with 4 atoms in the primitive cell, and didn't keep that symmetry.", "Against the structure on which the magnetic orders were first compared, the lowest one's relaxation strains the crystal by up to 7.4% and shifts atoms by up to 0.04 Å."]}, "run_times": {"this_property": ["r²SCAN single point with band energies, 3 runs (8 atoms, 2,916 k-points, spin-polarised): from 2.2 min (bands at 320 k-points) to 4.0 min (bands at 375 k-points) on 16 vCPUs (AMD EPYC), summing to 9.4 min.", "BoltzTraP2, band interpolation and Boltzmann transport, 2 runs (8 atoms, 10 bands): 4 s (147 irreducible k-points) and 5 s (375 irreducible k-points) on 4 vCPUs (Intel Xeon).", "Together these used 2.5 vCPU-hours."]}}